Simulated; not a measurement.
{"formula": "K2PtBr4", "space_group": "P4/mmm", "property": "Bader charges", "method": {"name": "r²SCAN+rVV10, with Bader's analysis of the density", "program": "our DFT code", "known_error": "In our tests on over 100 crystals, our DFT code's and VASP's mean charges of an element differed by 0.01 e in the median, and by about 0.3 e at most, in perchlorates, where our DFT code's match a calculation with all the electrons."}, "notes": ["A Bader charge is not an oxidation state: in a salt it's usually smaller, and in an alloy it also counts how the atoms share the space.", "Our own script averages the atoms' charges, and gives any maximum of the density on a bond between two like atoms of a non-metal or metalloid to those atoms.", "The values leave out spin–orbit coupling.", "The remaining notes are on the crystal's structure and ground state.", "In our tests on compounds of Rh, Ir, Pd, Pt or Au with oxygen or a halogen, the gap in r²SCAN+rVV10 was typically 30 to 50% narrower than HSE06's, which may itself be too wide.", "With spin–orbit coupling a gap in r²SCAN+rVV10 is usually too narrow, so it needn't be nearer the real one than the gap without."], "values": {"mean_charges_e": {"K": 0.85, "Pt": 0.32, "Br": -0.5}, "mean_basin_volumes_Å3": {"K": 21.1, "Pt": 25.8, "Br": 36.5}}, "structure": {"cell": {"a": 7.329, "c": 4.235}, "sites": [["K", "2e", 0, 0.5, 0.5], ["Pt", "1a", 0, 0, 0], ["Br", "4j", 0.2364, 0.2364, 0]], "relaxed_in": "r²SCAN+rVV10", "starting_structure": "a calculated one from the Materials Project"}, "ground_state": {"method": "r²SCAN+rVV10", "program": "our DFT code", "energy_above_hull_meV_per_atom": 36, "magnetic_order": "none"}, "notes_on_the_results": {"notes": ["The basins leave out 6% of the cell, where the density is under 0.001 electrons per bohr³."]}, "run_times": {"this_property": ["Our DFT code, r²SCAN+rVV10 single point with Bader charges (7 atoms, 160 k-points): 11 s on 4 vCPUs (AMD EPYC)."]}}